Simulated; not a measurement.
{"formula": "Y6Ag2In", "space_group": "Immm", "property": "relaxed structure and formation energy", "method": {"name": "r²SCAN", "program": "dft", "known_error": "On alloys and other crystals with few anions or none in our tests, it missed measured formation enthalpies by 0.05 eV per atom and volumes by 1.5% on average. Its competing phases and elements may have used any of our builds. Put on one zero, their energies agreed within 0.13 meV per atom in nine of ten, but about one magnetic run in fifty ended in another state."}, "notes": ["A learned potential took the relaxation's first steps, and DFT finished it. No distortion of lower symmetry was looked for, except any that an order of spins or orbitals brings, so the crystal may be unstable against one.", "The hull is built from a list of measured and predicted phases of these elements, in the same method. Most of those were relaxed by a learned potential and then loosely by DFT, which in a few left the potential's cell as it was.", "In our tests the cohesive energies of 22 transition metals missed by 0.4 eV per atom on average, and a compound carries its elements' errors in proportion.", "The states at the Fermi level are averaged over about 0.1 eV.", "A label such as Y1 counts that element's sites, in the structure's order.", "The formation energy is relative to hcp Y (ferromagnetic in r²SCAN, unlike the real metal; the moments lower that metal by about 40 meV per Y atom), fcc Ag and tetragonal In.", "Our list of phases has no other structure of this formula, so none was compared."], "structure": {"cell": {"a": 9.978, "b": 9.802, "c": 10.432}, "sites": [["Y", "8l", 0, 0.2085, 0.1759], ["Y", "8m", 0.3023, 0, 0.2386], ["Y", "8n", 0.3164, 0.2794, 0], ["Ag", "4e", 0.1485, 0, 0], ["Ag", "4i", 0, 0, 0.3703], ["In", "2b", 0, 0.5, 0.5], ["In", "2d", 0.5, 0, 0.5]], "relaxed_in": "r²SCAN", "before_relaxation": {"source": "a calculated one from the Alexandria database", "space_group": "Immm", "cell": {"a": 9.878, "b": 9.961, "c": 10.356}, "sites": [["Y", "8l", 0, 0.2166, 0.1771], ["Y", "8m", 0.2987, 0, 0.2421], ["Y", "8n", 0.3175, 0.2745, 0], ["Ag", "4e", 0.1459, 0, 0], ["Ag", "4i", 0, 0, 0.368], ["In", "2b", 0, 0.5, 0.5], ["In", "2d", 0.5, 0, 0.5]]}}, "values": {"formation_energy_eV_per_atom": -0.276, "energy_above_hull_meV_per_atom": 37, "cohesive_energy_eV_per_atom": 3.93, "band_gap_eV": 0.0, "states_at_fermi_level_per_eV_per_atom": 0.91, "unenhanced_sommerfeld_coefficient_mJ_per_K2_per_mol_of_atoms": 2.15, "density_g_per_cm3": 5.62, "volume_Å3_per_atom": 28.34, "magnetic_order": "none", "dimensions_of_bonding": 3, "is_polar": false, "nearest_neighbours_Å": {"Ag–Ag": 2.71, "Y–Ag": 2.88, "Y–In": 3.18}, "neighbours": {"Y1": "3 Ag (1 at 2.88 and 2 at 3.12 Å), 1 In at 3.40 Å and 9 Y at 3.58 to 3.85 Å", "Y2": "2 Ag at 2.92 and 3.31 Å, 2 In at 3.18 and 3.37 Å and 8 Y (2 at 3.58, 2 at 3.68 and 4 at 3.70 Å)", "Y3": "3 Ag (2 at 3.14 and 1 at 3.21 Å), 2 In at 3.29 and 3.83 Å and 9 Y at 3.66 to 3.85 Å", "Ag1": "8 Y (2 at 2.92, 4 at 3.12 and 2 at 3.21 Å), 1 Ag at 2.96 Å and 1 In at 3.51 Å", "Ag2": "1 Ag at 2.71 Å and 8 Y (2 at 2.88, 4 at 3.14 and 2 at 3.31 Å)", "In1": "8 Y (4 at 3.18 and 4 at 3.29 Å) and 2 Ag at 3.51 Å", "In2": "12 Y (4 at 3.37, 4 at 3.40 and 4 at 3.83 Å) [icosahedron]"}, "lowest_mixture_of_other_formulas": [{"formula": "Y2Ag", "space_group": "Pnma", "share_of_atoms": 0.556, "formation_energy_eV_per_atom": -0.221, "structure_is_by_analogy": true}, {"formula": "Y8AgIn3", "space_group": "P6_3mc", "share_of_atoms": 0.444, "formation_energy_eV_per_atom": -0.426, "structure_is_by_analogy": true}], "energy_above_that_mixture_meV_per_atom": 37}, "notes_on_the_results": {"notes": ["The relaxed crystal is itself among the listed phases, one from Alexandria.", "No lower state came from starting with parallel or opposed spins. The relaxation ended with a net 0.13 μB in its cell of 18 atoms, which counts as only a trace, so the final run had no spin."]}, "run_times": {"relaxation_and_ground_state": ["The learned potential PET-MAD, first guess at the structure, which DFT may not use (18 atoms): 15 s on 4 vCPUs (AMD EPYC).", "r²SCAN single point, 2 runs (18 atoms): 23 s (96 k-points, light settings) and 58 s (3×3×3 k-mesh, spin-polarised) on 4 vCPUs (AMD EPYC).", "r²SCAN single point, 16 runs (18 atoms): from 14 s (192 k-points) to 88 s (96 k-points, spin-polarised, light settings) on 16 vCPUs (AMD EPYC), summing to 14 min.", "r²SCAN relaxation (18 atoms, 72 k-points, spin-polarised, 6 steps): 1.7 min on 16 vCPUs (AMD EPYC).", "r²SCAN single point with band energies (18 atoms, 96 k-points, bands at 107 k-points): 33 s on 16 vCPUs (AMD EPYC).", "Together these used 4.5 vCPU-hours."]}}